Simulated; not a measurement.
{"series": "The coherent twin boundary on (1 1 1) in diamond-cubic Si, by biaxial strain", "what_changes": "the biaxial strain", "about": "These values are gathered from the members' own records, and the series may have further members that aren't given here. A pair of members is compared in the methods that have both. The methods disagree on it if two put it in opposite orders, each by more than any stated margin, and it's otherwise too close to tell if one is within that margin. Signs are counted likewise. A percentage is null where the mean size is within the margin. Agreement between methods doesn't show that they're right.", "quantities": [{"quantity": "the fault's energy, in mJ/m²", "methods_and_checks": [{"for": ["−2% of biaxial strain", "+2% of biaxial strain"], "about": "r²SCAN relaxed a member in the DFT code, with plane waves and PAW, and any other functional is a single point on that structure, scaled to its own volume but for HSE06 and TASK. The strain lies in the fault's plane, and the crystal is free along the normal. Against measured intrinsic, I2 and single Shockley faults in 20 semiconductors, the median error was 10% (6 mJ/m²) in r²SCAN, 11% in HSE06, 18% in PBEsol and 29% in LDA. r²SCAN missed by a factor of 1.7 to 4.6 in ZnO, where it was low, and in GaN, InN, BeO, ZnS and ZnSe, where it was high. Other stackings' energies weren't checked. The effect of strain or of carriers hasn't been checked against measurements."}, {"for": ["none"], "about": "r²SCAN relaxed a member in the DFT code, with plane waves and PAW, and any other functional is a single point on that structure, scaled to its own volume but for HSE06 and TASK. Against measured intrinsic, I2 and single Shockley faults in 20 semiconductors, the median error was 10% (6 mJ/m²) in r²SCAN, 11% in HSE06, 18% in PBEsol and 29% in LDA. r²SCAN missed by a factor of 1.7 to 4.6 in ZnO, where it was low, and in GaN, InN, BeO, ZnS and ZnSe, where it was high. Other stackings' energies weren't checked."}], "members": [{"member": "−2% of biaxial strain", "r2SCAN": 5.4, "HSE06": 6.7, "PBEsol": -6.0, "LDA": -6.5}, {"member": "none", "r2SCAN": 18.8, "HSE06": 19.0, "PBEsol": 6.8, "LDA": 7.0}, {"member": "+2% of biaxial strain", "r2SCAN": 33.0, "HSE06": 31.9, "PBEsol": 20.6, "LDA": 21.5}], "agreement": {"margin": 2.0, "all methods": {"on_each_member's_sign": {"agree": 2, "disagree": 1}, "on_each_pair's_order": {"agree": 3, "disagree": 0}}, "HSE06 against r2SCAN": {"on_each_member's_sign": {"agree": 3, "disagree": 0}, "on_each_pair's_order": {"agree": 3, "disagree": 0}, "mean_difference": 0.133, "mean_absolute_difference_as_percent_of_the_mean_size": 4.5, "mean_absolute_difference_in_changes_between_members_as_percent_of_their_mean_size": 8.7}, "PBEsol against r2SCAN": {"on_each_member's_sign": {"agree": 2, "disagree": 1}, "on_each_pair's_order": {"agree": 3, "disagree": 0}, "mean_difference": -11.9, "mean_absolute_difference_as_percent_of_the_mean_size": 62.6, "mean_absolute_difference_in_changes_between_members_as_percent_of_their_mean_size": 3.6}, "LDA against r2SCAN": {"on_each_member's_sign": {"agree": 2, "disagree": 1}, "on_each_pair's_order": {"agree": 3, "disagree": 0}, "mean_difference": -11.7, "mean_absolute_difference_as_percent_of_the_mean_size": 61.5, "mean_absolute_difference_in_changes_between_members_as_percent_of_their_mean_size": 1.4}}}, {"quantity": "the narrowing of the gap in the repeated cell, in eV", "methods_and_checks": [{"for": ["−2% of biaxial strain", "+2% of biaxial strain"], "about": "Repeating the fault confines an edge that it doesn't bind, which lessens a narrowing or makes it negative. A lone fault has no such part. r²SCAN relaxed a member in the DFT code, with plane waves and PAW, and any other functional is a single point on that structure, scaled to its own volume but for HSE06 and TASK. Against 12 measured falls of an exciton's energy at stacking faults, HSE06's narrowing had a median error of 23% (0.03 eV). It was within 15% for six of seven faults in 4H-SiC and 78% too large for the (4,1) fault, and 31 to 52% too small in GaN, ZnO and GaAs. Other boundaries' levels weren't checked. Cells half as long again moved five narrowings by 0.02 eV (14%) on average, and more than doubled 3C-SiC's, which is polar. The effect of strain or of carriers hasn't been checked against measurements."}, {"for": ["none"], "about": "Repeating the fault confines an edge that it doesn't bind, which lessens a narrowing or makes it negative. A lone fault has no such part. r²SCAN relaxed a member in the DFT code, with plane waves and PAW, and any other functional is a single point on that structure, scaled to its own volume but for HSE06 and TASK. Against 12 measured falls of an exciton's energy at stacking faults, HSE06's narrowing had a median error of 23% (0.03 eV). It was within 15% for six of seven faults in 4H-SiC and 78% too large for the (4,1) fault, and 31 to 52% too small in GaN, ZnO and GaAs. Other boundaries' levels weren't checked. Cells half as long again moved five narrowings by 0.02 eV (14%) on average, and more than doubled 3C-SiC's, which is polar."}], "members": [{"member": "−2% of biaxial strain", "HSE06": -0.035, "r2SCAN": -0.038, "TASK": -0.045}, {"member": "none", "HSE06": -0.013, "r2SCAN": -0.012, "TASK": -0.019}, {"member": "+2% of biaxial strain", "HSE06": -0.012, "r2SCAN": -0.012, "TASK": -0.027}], "agreement": {"margin": 0.01, "all methods": {"on_each_member's_sign": {"agree": 3, "disagree": 0}, "on_each_pair's_order": {"agree": 2, "disagree": 0, "too_close_to_tell": 1}}, "r2SCAN against HSE06": {"on_each_member's_sign": {"agree": 3, "disagree": 0}, "on_each_pair's_order": {"agree": 2, "disagree": 0, "too_close_to_tell": 1}, "mean_difference": -0.000667, "mean_absolute_difference_as_percent_of_the_mean_size": 6.7, "mean_absolute_difference_in_changes_between_members_as_percent_of_their_mean_size": 17.4}, "TASK against HSE06": {"on_each_member's_sign": {"agree": 3, "disagree": 0}, "on_each_pair's_order": {"agree": 2, "disagree": 0, "too_close_to_tell": 1}, "mean_difference": -0.0103, "mean_absolute_difference_as_percent_of_the_mean_size": 51.7, "mean_absolute_difference_in_changes_between_members_as_percent_of_their_mean_size": 39.1}}}]}